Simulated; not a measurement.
{"formula": "BaTbMn2O6", "space_group": "Cmmm", "property": "orbital make-up of the electronic states", "method": {"name": "r²SCAN+U (U = 1.7 eV on Mn), with Löwdin's projections of the states", "program": "our DFT code", "known_error": "In our tests on eleven compounds of Cr to Ni, VASP's U, which acts on other orbitals than our DFT code's, gave the d states 1 to 9 points more of the valence edge, in one made the lowest empty state another band's, and moved the d states' centre up by up to 0.4 eV and the anion's p down by up to 0.6 in the five where those were compared, while another choice of orbitals often changes a share by 10 to 60% of itself."}, "notes": ["Our DFT code projects the states on free atoms' orbitals, made orthogonal by Löwdin's method, and our own script averages over energy, so counts and shares are approximate.", "A shell's centre is the mean energy of the middle 80% of its filled states, over all its element's atoms, and its marks are the means around their 10% and 90% points. Its count includes its share of the bonds, so a formally empty shell has one too.", "What a shell has below the lowest energy that is counted, as in the 2s bands of N, O and F, is left out, so its count can be short.", "Energies are from the Fermi level, and states are counted down to −12 eV, or −17 for Ba 5p. A shell may have gaps between its marks, so its centre is a mean and needn't be a level. Weight in a distant band can pull a mark far out, and the centre too.", "The U lowers the filled states of the shell that it acts on and raises the empty ones, so these figures depend on its size.", "Densities of states are of both spins, and are converged to about 5%, except beside narrow peaks and in dips. Those at the Fermi level are averaged over about 0.1 eV, so beside a steep edge they take in its tail.", "The rest of the states lies in shells that aren't named, such as most elements' outer s, or in no orbital, as between the atoms. Most metals' empty p shells aren't projected on, so their neighbours' counts and shares take in part of that weight.", "The empty d shell of Ba is projected on for the shares, and not for the counts.", "The d shells of Ba and Tb are wide enough to take in part of the neighbours' states, so their weight in the filled states and at the Fermi level can be too high.", "These states are calculated without spin–orbit coupling, which would split Ba 5p.", "The remaining notes are on the crystal's structure and ground state.", "Tb is calculated as trivalent, with its 4f electrons held in the core, so their moment and levels are left out. Its PAW file is pslibrary's, regenerated with an added f projector that was set by agreement with VASP.", "r²SCAN+U can choose the wrong magnetic order, or give one to a crystal that really has none."], "caution": "The crystal's structure or ground state is in some doubt; see the notes after the results.", "structure": {"cell": {"a": 7.707, "b": 7.829, "c": 7.676}, "sites": [["Ba", "4i", 0, 0.2467, 0], ["Tb", "4j", 0, 0.2368, 0.5], ["Mn", "8o", 0.2507, 0, 0.2581], ["O", "4g", 0.2703, 0, 0], ["O", "4h", 0.1947, 0, 0.5], ["O", "4k", 0, 0, 0.2402], ["O", "4l", 0, 0.5, 0.3099], ["O", "8m", 0.25, 0.25, 0.2843]], "relaxed_in": "r²SCAN+U (U = 1.7 eV on Mn)", "starting_structure": "a calculated one from the Materials Project"}, "values": {"filled_shells": {"Ba 5p": {"electrons_per_atom": 5.9, "centre_eV": -11.27, "lower_mark_eV": -11.6, "upper_mark_eV": -9.1}, "Tb 5d": {"electrons_per_atom": 1.1, "centre_eV": -3.91, "lower_mark_eV": -6.3, "upper_mark_eV": -2.0}, "Mn 3d": {"electrons_per_atom": 4.9, "centre_eV": -4.47, "lower_mark_eV": -6.4, "upper_mark_eV": -1.5}, "O 2p": {"electrons_per_atom": 5.1, "centre_eV": -3.5, "lower_mark_eV": -6.1, "upper_mark_eV": -1.7}}, "states_at_the_fermi_level_per_eV_per_atom": 0.12, "mean_states_per_eV_per_atom_in_ranges_from_the_fermi_level": {"−1.5 to 0 eV": 0.15, "−0.3 to 0 eV": 0.12, "0 to 0.3 eV": 0.1, "0 to 1.5 eV": 0.098}, "shares_at_the_fermi_level_percent": {"Mn 3d": 53, "O 2p": 38, "Tb 5d": 1, "the rest": 8}, "states_at_the_fermi_level_per_eV_per_atom_of_its_element": {"Ba 5d": 0.003, "Tb 5d": 0.009, "Mn 3d": 0.31, "O 2p": 0.075}}, "ground_state": {"method": "r²SCAN+U", "program": "our DFT code", "energy_above_hull_meV_per_atom": 50, "magnetic_order_without_4f_moments": "ferromagnetic"}, "notes_on_the_results": {"notes": ["Within 1.5 eV of the Fermi level the density of states, per eV and atom and averaged over about 0.1 eV, is highest (0.99) at the lower end of that range. Within 1.5 eV of the Fermi level it is lowest (0.027) at −1.10 eV.", "The remaining notes are on the crystal's structure and ground state.", "The electrons with a U may settle in several states, and this is the lowest that a search found in this cell.", "The crystal comes out as a metal with its U, which suits insulators: a U favours moments, and an order of charges or orbitals that would open a gap can be missed."]}, "run_times": {"this_property": ["Our DFT code, r²SCAN+U single point with density of states, 2 runs (20 atoms, 245 k-points, 1,296-point k-mesh for the density of states, spin-polarised): 1.7 to 1.8 min each on 16 vCPUs (AMD EPYC).", "Of these, the runs added for the analysis of the shells (methods run: r²SCAN+U) used 27 vCPU-minutes.", "Of these, the runs added for the analysis of the Fermi level (methods run: r²SCAN+U) used 28 vCPU-minutes.", "A calculation may also rest on runs that weren't added for it."]}}